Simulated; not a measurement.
{"subject": "Segregation of Ag to the coincidence interface of Ru(0001) with Ti-terminated TiN(111)", "series": ["Guests at the coincidence interface of Ru(0001) with Ti-terminated TiN(111), in which the guest changes", "Ag at the interfaces of Ru (hcp), in which the other material or the faces that meet changes"], "method": "Plane-wave PAW r²SCAN, at a cutoff of 510 eV, with no spin–orbit coupling, zero-point energy or entropy. The periodic cell has 187 sites and one guest for every 1.01 nm² of the interface, 10.8 Å from its images. Its size is fixed, and its second interface, whose atoms are held, is 12.9 Å away across the Ru. The learned potential PET-MAD proposed forms at the interface from 27 starts. r²SCAN relaxed 7 of those forms, mostly the likeliest to be lowest. The perfect crystal, in a cell of 96 sites, was searched likewise. The starts had the guest both on sites and in holes, and an atom that it replaces goes to the perfect crystal. A guest beside a vacancy wasn't tried, and a large one may lie lower there. Nor was it tried on the sites of the TiN or inside that, where it may lie lower. Relaxations ran to 0.015 eV/Å, looser than the program's default, on 4 k-points with a Gaussian smearing of 0.25 eV. Each energy is a single point on 25 k-points, at a smearing of 0.15 eV, with a search for lower electronic states, extrapolated to no smearing. In those the program solves a few k-points and interpolates to the rest, which isn't its default, and the search's trials take a coarser mesh. The other cells' meshes are about as dense. The other methods are such single points on r²SCAN's lowest structures, scaled to their own volume of Ru: PBEsol (480 eV, lengths × 0.9954) and RPBE (480 eV, lengths × 1.0116). Neighbours are an element's atoms up to 1.25 times as far as its nearest. A segregation energy is a form's energy less that of the guest's lowest form in the perfect crystal, so a negative one means that the interface binds it. Whether the guest would dissolve or precipitate isn't tested.", "known_errors": "In our tests on 6 cases at interfaces, twice the area moved the lowest segregation energy by 0.04 eV on average (8% of the mean size, and at most 0.11 eV), and the change in the work of separation by 0.07 eV on average (8% of the mean size, and at most 0.18 eV). Harder searches on other potentials found a form over 0.05 eV lower, in the bulk or at the interface, in none of 20 random cases, and on the faces in 4 of 20. None of those tests had a compound wire or SiO2. ", "lab_check": "Too few measurements could be compared to pass or fail our segregation energies at interfaces. Against the only one, a loosely measured enthalpy at Al's interface with Al₂O₃, r²SCAN bound the guest too weakly, by 57% of the measured size.", "clean_interface": {"method": "r²SCAN", "surface_cells_of_wire_and_partner": [16, 13], "angle_between_their_shortest_lattice_vectors_deg": 13.9, "wire_strain_percent": 0, "partner_principal_strains_percent": [0.3, 0.3], "wire_thickness_A": 12.9, "partner_thickness_A": 9.5, "wire_atoms_in_a_full_layer": 16, "wire_atoms_added_at_the_interface": 0, "wires_outer_layers": [{"atoms": 16, "spacing_from_the_partners_first_layer_A": 2.24}], "pairs_across_the_interface": {"Ru-N": {"shortest_A": 3.45}, "Ru-Ti": {"shortest_A": 2.41, "within_3.67_A": {"pairs_per_nm2": 53.3, "mean_A": 2.99}}}, "work_of_separation_J_m2": 5.19, "work_of_parting_one_layer_within_the_wire_J_m2": 4.95, "found_by": "learned potentials' searches over translations and the number of the wire's atoms, with the lowest forms relaxed in r²SCAN. The orientation and termination were chosen, and the interface was kept sharp."}, "in_the_perfect_crystal": [{"form": "in place of Ru", "r²SCAN": {"site_without_the_guest": {"neighbours": "12 Ru at a mean 2.67 Å", "Voronoi_volume_A3": 13.5}, "guest_to_neighbours_A": {"Ru": [2.69, 2.69, 2.69, 2.69, 2.7, 2.7, 2.74, 2.74, 2.74, 2.74, 2.74, 2.74]}, "guest_Voronoi_volume_A3": 14.2, "largest_move_of_the_host_A": 0.06, "guest_Bader_charge_e": -0.11, "guest_Hirshfeld_moment_muB": 0.0}, "PBEsol": {"guest_Hirshfeld_moment_muB": 0.0}, "RPBE": {"guest_Hirshfeld_moment_muB": 0.0}}], "at_the_interface": [{"form": "in place of Ru, 1.1 Å from the plane", "such_places_per_nm2": 0.99, "r²SCAN": {"site_without_the_guest": {"neighbours": "9 Ru at a mean 2.67 Å, 3 Ti at a mean 2.83 Å and 1 N at a mean 3.45 Å", "Voronoi_volume_A3": 14.0}, "guest_to_neighbours_A": {"Ru": [2.7, 2.7, 2.7, 2.76, 2.76, 2.76, 2.78, 2.78, 2.78], "Ti": [2.78, 2.78, 2.78], "N": [3.3]}, "guest_Voronoi_volume_A3": 14.8, "largest_move_of_the_host_A": 0.07, "guest_Bader_charge_e": -0.45, "guest_Hirshfeld_moment_muB": 0.0}, "PBEsol": {"guest_Hirshfeld_moment_muB": 0.0}, "RPBE": {"guest_Hirshfeld_moment_muB": 0.0}}, {"form": "in place of Ru, 1.1 Å from the plane", "such_places_per_nm2": 2.96, "r²SCAN": {"site_without_the_guest": {"neighbours": "9 Ru at a mean 2.70 Å, 3 Ti at a mean 2.80 Å and 3 N at a mean 3.81 Å", "Voronoi_volume_A3": 14.2}, "guest_to_neighbours_A": {"Ti": [2.7, 2.71, 2.99], "Ru": [2.71, 2.74, 2.76, 2.76, 2.76, 2.78, 2.78, 2.79, 2.83], "N": [3.58, 3.82, 3.86]}, "guest_Voronoi_volume_A3": 15.1, "largest_move_of_the_host_A": 0.08, "guest_Bader_charge_e": -0.5, "guest_Hirshfeld_moment_muB": 0.0}}, {"form": "in place of Ru, 1.1 Å from the plane (the roomiest site)", "such_places_per_nm2": 2.96, "r²SCAN": {"site_without_the_guest": {"neighbours": "2 Ti at a mean 2.71 Å, 9 Ru at a mean 2.69 Å and 3 N at a mean 3.95 Å", "Voronoi_volume_A3": 14.3}, "guest_to_neighbours_A": {"Ti": [2.59, 2.84, 3.19], "Ru": [2.68, 2.73, 2.73, 2.74, 2.76, 2.77, 2.77, 2.81, 2.82], "N": [3.38, 4.08]}, "guest_Voronoi_volume_A3": 15.1, "largest_move_of_the_host_A": 0.08, "guest_Bader_charge_e": -0.44, "guest_Hirshfeld_moment_muB": 0.0}}, {"form": "in place of Ru, 1.1 Å from the plane", "such_places_per_nm2": 2.96, "r²SCAN": {"site_without_the_guest": {"neighbours": "2 Ti at a mean 2.71 Å, 9 Ru at a mean 2.69 Å and 3 N at a mean 3.97 Å", "Voronoi_volume_A3": 14.2}, "guest_to_neighbours_A": {"Ti": [2.58, 2.84, 3.22], "Ru": [2.71, 2.71, 2.71, 2.73, 2.73, 2.78, 2.79, 2.81, 2.83], "N": [3.38, 4.05]}, "guest_Voronoi_volume_A3": 15.1, "largest_move_of_the_host_A": 0.09, "guest_Bader_charge_e": -0.43, "guest_Hirshfeld_moment_muB": 0.0}}, {"form": "in place of Ru, 1.1 Å from the plane", "such_places_per_nm2": 2.96, "r²SCAN": {"site_without_the_guest": {"neighbours": "1 Ti at a mean 2.45 Å and 9 Ru at a mean 2.70 Å", "Voronoi_volume_A3": 14.2}, "guest_to_neighbours_A": {"Ti": [2.52, 3.05, 3.08], "Ru": [2.69, 2.71, 2.73, 2.75, 2.76, 2.77, 2.8, 2.8, 2.84]}, "guest_Voronoi_volume_A3": 15.2, "largest_move_of_the_host_A": 0.11, "guest_Bader_charge_e": -0.45, "guest_Hirshfeld_moment_muB": 0.0}}, {"form": "in place of Ru, 1.2 Å from the plane", "such_places_per_nm2": 2.96, "r²SCAN": {"site_without_the_guest": {"neighbours": "1 Ti at a mean 2.41 Å and 9 Ru at a mean 2.66 Å", "Voronoi_volume_A3": 14.1}, "guest_to_neighbours_A": {"Ti": [2.46], "Ru": [2.66, 2.69, 2.71, 2.73, 2.74, 2.74, 2.74, 2.76, 2.81]}, "guest_Voronoi_volume_A3": 15.1, "largest_move_of_the_host_A": 0.11, "guest_Bader_charge_e": -0.38, "guest_Hirshfeld_moment_muB": 0.0}}, {"form": "in place of Ru, 3.3 Å from the plane (the tightest site)", "such_places_per_nm2": 2.96, "r²SCAN": {"site_without_the_guest": {"neighbours": "12 Ru at a mean 2.66 Å", "Voronoi_volume_A3": 13.3}, "guest_to_neighbours_A": {"Ru": [2.63, 2.66, 2.67, 2.7, 2.71, 2.73, 2.73, 2.73, 2.73, 2.74, 2.77, 2.77]}, "guest_Voronoi_volume_A3": 14.1, "largest_move_of_the_host_A": 0.14, "guest_Bader_charge_e": -0.09, "guest_Hirshfeld_moment_muB": 0.0}}], "cohesion": {"method": "The cell is parted between its two materials by 13 Å of vacuum, with a dipole correction, and relaxed. The change in the work of separation is the guest's energy on the faces less that in its lowest form at the interface (Rice and Wang's measure), so a positive one strengthens it and a negative one embrittles it. This is ideal brittle parting, with no plasticity, and it matters only as far as the guest gathers there. r²SCAN relaxed 6 of the potential's forms on the faces. The two materials stay joined at the cell's second interface.", "lab_check": "This sort missed its lab check, of the sign of a guest's effect on adhesion. With the guest in the lowest form that counted on either face, r²SCAN (in some cases r²SCAN+rVV10) had the right sign in 12 of 13 cases where it lowers a measured adhesion, and in 6 of 11 where it raises one (3 of 11 before we found values on oxides' faces unsound, and stopped counting them). With the guest kept on the wire's face those were 9 of 13 and 9 of 11. Most of the measurements are loose, and a bare face can be far more reactive than a real one.", "doubts": ["Some of these results are doubtful; see the notes after them."], "with_the_guest_on_the_face_of_the_wire": {"form": "added, 2.2 Å beyond the outermost plane of the face of Ru", "r²SCAN": {"guest_to_neighbours_A": {"Ru": [2.74, 2.74, 2.74]}, "largest_move_of_the_host_A": 0.02, "guest_Bader_charge_e": 0.03, "guest_Hirshfeld_moment_muB": 0.0, "change_in_work_function_eV": -0.46, "segregation_energy_eV": -1.93}, "PBEsol": {"guest_Hirshfeld_moment_muB": 0.0}, "RPBE": {"guest_Hirshfeld_moment_muB": 0.0}, "change_in_work_of_separation_eV_per_guest": {"r²SCAN": -1.18, "PBEsol": -1.01, "RPBE": -1.4}, "at_this_coverage": {"r²SCAN": {"J_m2": -0.19, "percent_of_the_clean_work": -3.6}}, "agreement": "The methods agree on the sign. In r²SCAN, PBEsol and RPBE it lowers the work of this parting, which isn't the easiest. They span 0.39 eV, or 28% of the largest."}, "with_the_guest_on_the_face_of_the_other_material": {"form": "added, 2.1 Å beyond the outermost plane of the face of TiN", "r²SCAN": {"guest_to_neighbours_A": {"Ti": [2.76, 2.76, 2.76], "N": [3.67, 3.67, 3.67]}, "largest_move_of_the_host_A": 0.02, "guest_Bader_charge_e": -0.67, "guest_Hirshfeld_moment_muB": 0.06, "change_in_work_function_eV": -0.32, "segregation_energy_eV": -2.18}, "PBEsol": {"guest_Hirshfeld_moment_muB": 0.08}, "RPBE": {"guest_Hirshfeld_moment_muB": 0.07}, "change_in_work_of_separation_eV_per_guest": {"r²SCAN": -1.43, "PBEsol": -1.3, "RPBE": -1.75}, "at_this_coverage": {"r²SCAN": {"J_m2": -0.23, "percent_of_the_clean_work": -4.4}}, "agreement": "The methods agree on the sign. In r²SCAN, PBEsol and RPBE it lowers the work of separation of the interface. They span 0.45 eV, or 26% of the largest."}, "notes_on_the_results": {"doubts": ["In r²SCAN, PBEsol and RPBE, on the faces, the cell without the guest is magnetic, and the guest can change its moments.", "The clean Ru parts more easily within itself, so this isn't where the joint would break, and its own atoms may also gain by staying on the other face."]}}, "structure": {"about": "The lowest form at the interface, relaxed in r²SCAN, in Å, from the guest outwards. The interface is normal to z.", "cell": [[10.817, 0.0, 0.0], [-5.409, 9.368, 0.0], [5.409, -3.123, 22.366]], "atoms": "Ag 0.00 0.00 0.00; Ru 2.70 0.04 -0.12; Ru -1.31 -2.36 -0.12; Ru -1.39 2.32 -0.12; Ru -1.37 -0.77 -2.27; Ru 0.01 1.57 -2.27; Ru 1.35 -0.80 -2.27; Ti -1.66 0.50 2.17; Ru 1.39 2.41 -0.08; Ru 1.38 -2.41 -0.08; Ti 1.28 1.19 2.17; Ti 0.41 -1.70 2.17; Ru -2.78 0.01 -0.07; N 0.01 0.00 3.30; Ru 2.69 1.57 -2.26; Ru -2.71 1.54 -2.26; Ru 0.02 -3.11 -2.26; Ti -0.80 3.40 2.10; Ti -2.53 -2.40 2.10; Ti 3.36 -1.00 2.10; Ru 0.00 0.00 -4.37; N -2.88 -0.73 3.31; N 0.83 2.86 3.31; N -2.06 2.17 3.30; N 2.08 -2.14 3.31; N -0.85 -2.88 3.30; N 2.93 0.70 3.30; Ru 4.03 -2.38 -0.09; Ru -4.08 -2.30 -0.09; Ru 0.05 4.68 -0.09; Ru -2.71 -3.10 -2.26; Ru -1.33 3.90 -2.26; Ru 4.04 -0.80 -2.26; Ru -4.11 2.30 -0.22; Ru -4.09 -0.77 -2.26; Ru 2.72 -3.15 -2.26; Ru 1.37 3.93 -2.26; Ti -1.23 -1.21 4.50; Ti -0.42 1.67 4.50; Ti 1.67 -0.47 4.50; Ti -4.53 -0.26 2.11; Ti 2.05 4.05 2.11; Ti -3.65 2.70 2.12; Ti 2.50 -3.80 2.11; Ti -0.50 -4.53 2.12; Ti 4.19 1.82 2.12; Ru -1.35 2.34 -4.37; Ru -1.35 -2.34 -4.37; Ru 2.70 0.00 -4.37; Ru -2.71 -0.01 -4.37; Ru 1.35 2.36 -4.37; Ru 1.37 -2.35 -4.37; Ru -2.62 -4.60 -0.12; Ru 5.29 0.03 -0.12; Ru -2.67 4.57 -0.12; Ti -3.32 0.96 4.49; Ti 0.84 -3.37 4.49; Ti 2.51 2.40 4.49; N -1.66 0.47 5.75; N 1.25 1.20 5.75; N 0.43 -1.68 5.75; Ru -4.03 3.89 -2.31; N -4.94 1.44 3.25; N 3.74 3.56 3.25; N 1.23 -5.02 3.25; Ru -5.43 1.55 -2.31; N 5.03 -1.45 3.28; Ru -4.06 -2.34 -4.37; Ru -4.05 2.33 -4.39; Ru 0.01 4.69 -4.37; Ru 4.06 -2.35 -4.37; Ti -2.49 3.85 4.49; Ti 3.75 -2.63 4.50; Ti -2.08 -4.09 4.49; Ti 4.59 0.24 4.49; Ti 5.42 -3.12 2.12; Ru 5.41 -3.12 -2.23; N -0.84 3.36 5.74; N -2.49 -2.42 5.74; N 3.34 -0.96 5.74; Ru -1.34 -0.78 -6.54; Ru 0.00 1.56 -6.54; Ru 1.36 -0.78 -6.54; N 4.16 -4.30 3.28; Ru -2.68 4.68 -4.38; Ru -5.42 -0.02 -4.38; Ti 0.01 0.00 7.02; Ru -5.34 4.66 -0.23; Ru -6.78 2.41 -0.22; Ru -2.69 1.54 -6.52; Ru 0.02 -3.11 -6.52; Ru 2.69 1.56 -6.52; N -3.74 2.65 5.72; N -0.41 -4.57 5.72; N 4.17 1.92 5.72; N 2.50 -3.84 5.73; Ti -2.90 -0.73 6.98; Ti 0.83 2.88 6.98; Ti 2.10 -2.15 6.98; Ti -2.08 2.16 6.98; Ti -0.82 -2.89 6.99; Ti 2.92 0.72 6.99; Ti -5.40 3.12 4.45; Ru -2.69 -3.11 -6.54; Ru -1.34 3.89 -6.54; Ru 4.05 -0.78 -6.54; Ru -4.05 -0.79 -6.54; Ru 1.35 3.91 -6.54; Ru 2.72 -3.12 -6.54; Ru -6.76 3.93 -2.31; Ti 6.68 -1.93 4.50; Ru -5.40 4.70 -4.39; N -1.21 -1.24 8.21; N -0.46 1.67 8.21; N 1.69 -0.44 8.21; Ru -6.77 2.34 -4.39; N 5.42 -3.13 5.73; N 6.26 -0.25 5.73; N 7.07 -3.63 3.28; Ru -4.04 3.90 -6.51; Ru -5.41 1.55 -6.51; Ru 0.00 0.00 -8.67; Ti -4.98 1.44 6.97; Ti 3.75 3.59 6.97; Ti 1.25 -5.04 6.97; Ti 5.02 -1.43 6.97; Ti 5.82 -4.82 4.50; N -3.34 0.95 8.17; N 0.86 -3.38 8.17; N 2.50 2.42 8.17; Ru 5.41 -3.12 -6.54; Ru -1.37 2.32 -8.66; Ru -2.69 -0.03 -8.66; Ru -1.32 -2.35 -8.66; Ru 2.70 0.03 -8.65; Ru 1.33 2.35 -8.65; Ru 1.38 -2.32 -8.66; Ti 4.15 -4.32 6.98; N 4.60 0.26 8.16; N 3.76 -2.62 8.19; Ti -1.74 0.41 9.34; Ti 1.23 1.30 9.34; Ti 0.52 -1.72 9.34; Ru -4.05 2.31 -8.60; Ru -4.04 -2.35 -8.66; Ru -0.01 4.68 -8.66; Ru 4.06 -2.33 -8.66; Ti 3.37 -0.93 9.36; Ru -6.76 3.91 -6.51; Ru -2.69 4.67 -8.64; Ru -5.42 0.00 -8.63; N -5.40 3.12 8.14; N 2.89 -5.52 8.16; Ru -8.12 4.71 -4.38; Ti -3.77 2.64 9.32; Ti -0.39 -4.59 9.32; Ti 4.18 1.95 9.32; Ti 2.55 -3.84 9.37; Ti 7.08 -3.63 6.97; N 6.68 -1.95 8.19; N 7.49 -5.29 5.73; Ru -1.32 -0.82 -10.81; Ru -0.04 1.56 -10.81; Ru 1.38 -0.74 -10.81; N 5.80 -4.81 8.19; Ru -5.38 4.70 -8.60; Ru -6.78 2.36 -8.60; Ru -2.78 1.48 -10.79; Ru 0.12 -3.15 -10.79; Ru 2.68 1.67 -10.79; Ti 5.42 -3.12 9.35; Ti 6.23 -0.28 9.37; Ru -1.37 3.88 -10.80; Ru -2.67 -3.13 -10.80; Ru 4.06 -0.76 -10.80; Ru -4.12 -0.82 -10.79; Ru 1.36 3.98 -10.79; Ru 2.77 -3.17 -10.79; Ti 4.54 -5.99 9.36; Ru -4.03 3.84 -10.69; Ru -5.47 1.57 -10.69; Ru 5.42 -3.12 -10.78; N 8.75 -4.11 8.16; Ru -8.10 4.69 -8.63; Ti 8.33 -2.45 9.36; Ti 7.47 -5.25 9.37; Ru -6.71 3.95 -10.69"}, "run_times": ["relaxations with the learned potential PET-MAD, which propose the guest's sites, 3 runs (96 to 187 atoms): 121 to 291 s each on 16 vCPUs (AMD EPYC).", "r²SCAN relaxation, 5 runs (96 to 187 atoms): 80 to 2,133 s each on 8 vCPUs (AMD EPYC, Intel Xeon).", "r²SCAN single point, with a search for lower electronic states, in the DFT code, 2 runs (96 atoms): 664 to 1,054 s each on 8 vCPUs (AMD EPYC).", "PBEsol stresses of the perfect crystal, for its lattice, in the DFT code (2 atoms): 13 s on 16 vCPUs (AMD EPYC).", "PBEsol single point, with a search for lower electronic states, in the DFT code, 2 runs (96 atoms): 578 to 582 s each on 8 vCPUs (AMD EPYC).", "RPBE stresses of the perfect crystal, for its lattice, in the DFT code (2 atoms): 13 s on 16 vCPUs (AMD EPYC).", "RPBE single point, with a search for lower electronic states, in the DFT code, 2 runs (96 atoms): 476 to 588 s each on 8 vCPUs (AMD EPYC).", "r²SCAN relaxation, 8 runs (187 atoms): 295 to 1,100 s each on 16 vCPUs (AMD EPYC, Intel Xeon).", "r²SCAN single point, with a search for lower electronic states, in the DFT code, 2 runs (187 atoms): 74 to 123 s each on one H200.", "r²SCAN single point, with a search for lower electronic states, in the DFT code, in which at least one calculation stopped for want of memory: 239 s on 16 vCPUs (Intel Xeon).", "r²SCAN single point, with a search for lower electronic states, in the DFT code, 5 runs (187 to 188 atoms): 83 to 135 s each on one H100.", "r²SCAN single point, with a search for lower electronic states, in the DFT code, 6 runs (187 atoms): 1,488 to 2,973 s each on 16 vCPUs (AMD EPYC, AMD EPYC 9755, Intel Xeon).", "PBEsol single point, with a search for lower electronic states, in the DFT code, 5 runs (187 to 188 atoms): 50 to 82 s each on one H100.", "PBEsol single point, with a search for lower electronic states, in the DFT code (187 atoms): 73 s on one H200.", "RPBE single point, with a search for lower electronic states, in the DFT code, 6 runs (187 to 188 atoms): 42 to 79 s each on one H100.", "r²SCAN relaxation (187 atoms): 51 s on one H200.", "r²SCAN relaxation, 7 runs (187 to 188 atoms): 49 to 58 s each on one H100."]}